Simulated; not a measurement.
{"material": "amorphous Al₀.₉Si₀.₁O₁.₅₅ on GaN", "family": "amorphous insulators on GaN and silicon carbide", "design": {"channel": "GaN", "host": "Al", "guest": "Si", "share": 0.1, "nitrogen": 0}, "what": "one periodic stack of amorphous Al₀.₉Si₀.₁O₁.₅₅ and GaN(0001), with two interfaces", "formula": "Al46Ga120H18N120O88Si5", "method": "Quenched from the melt with the learned potential PET-MAD, and partly relaxed in r²SCAN with the channel's inner planes held. The barriers use this stack's line-up, HSE06 edges for the channel, and dielectric-dependent PBE0 edges for the vibrating glass. The channel is two mirrored halves, whose backs are capped with hydrogen and face each other across a gap.", "check_against_measurements": {"summary": "Barriers for holes were compared with 18 photoemission values from three groups, mostly of simple oxides on GaN. A change of insulator within one group's values was 0.63 eV off, against 1.03 eV for predicting no change, but among the metal oxides alone it was hardly better than predicting no change. Barriers for electrons failed the same check (1.6 eV off, no better than no change), and oxynitrides, the interface's own dipole and the other properties are unchecked.", "properties": {"barrier for holes": {"bar": "missed, with an error in a change of 0.63 eV, where 0.5 was allowed and predicting no change gives 1.03", "least_change_taken_as_resolved": "0.65 eV"}}, "failed": {"barrier for electrons": "an error in a change of 1.63 eV, against a bar of 0.50 and 1.60 for predicting no change"}}, "caveats": ["The hybrid's gaps of these glasses can miss those of real films by about 2 eV either way. Silica's is 9.9 eV against a measured 8.9 (Afanas'ev and Stesmans, 2000), and MgO's barriers on GaN are 2.3 eV for holes and 0.1 for electrons, against a measured 1.2 and 2.8 (Supardan and colleagues, 2019)."], "caution": "Some of these results are doubtful; see the notes after them.", "against_photoemission": "This very pair wasn't compared. In the check's Al₂O₃ on GaN, the insulator's conduction edge over the channel's valence edge is 0.13 eV above the median of 3 series of measurements (whose values span 0.8 eV), and the barrier for holes is within 0.1 eV of the median of 2 series of measurements (whose values span 0.8 eV). This design may miss by another amount.", "quench_ps": 13.8, "barriers_ev": {"electrons": 3.222, "holes": 1.128}, "r2scan_gap_at_one_k_point_ev": 1.466, "largest_force_left_ev_angstrom": 0.097, "structure_from_learned_potential": {"lattice_angstrom": [[9.567, 5.524, 0.0], [-9.567, 5.524, 0.0], [0.0, 0.0, 45.889]], "sites_fractional": [["Ga", 0.0149, 0.501, 0.6137], ["Ga", 0.1708, 0.8306, 0.6113], ["Ga", 0.0036, 0.9947, 0.6105], ["Ga", 0.1711, 0.3296, 0.6124], ["Ga", 0.3401, 0.6741, 0.613], ["Ga", 0.3373, 0.1678, 0.6116], ["Ga", 0.5091, 0.4993, 0.6118], ["Ga", 0.6741, 0.8366, 0.6036], ["Ga", 0.5078, 0.0104, 0.6133], ["Ga", 0.6715, 0.3325, 0.6103], ["Ga", 0.8414, 0.6668, 0.6073], ["Ga", 0.8405, 0.1653, 0.6113], ["N", 0.1737, 0.6673, 0.597], ["N", 0.3377, 0.999, 0.5985], ["N", 0.1682, 0.1638, 0.5973], ["N", 0.3412, 0.5038, 0.6002], ["N", 0.5083, 0.841, 0.5981], ["N", 0.5061, 0.334, 0.5965], ["N", 0.6729, 0.6685, 0.5963], ["N", 0.841, 0.9997, 0.5956], ["N", 0.6738, 0.1686, 0.5976], ["N", 0.8427, 0.4977, 0.5981], ["N", 0.0069, 0.831, 0.5953], ["N", 0.0069, 0.3333, 0.5978], ["Ga", 0.1667, 0.6664, 0.555], ["Ga", 0.3336, 0.9997, 0.5554], ["Ga", 0.1669, 0.1666, 0.555], ["Ga", 0.334, 0.5005, 0.556], ["Ga", 0.4989, 0.8345, 0.5545], ["Ga", 0.5004, 0.333, 0.5546], ["Ga", 0.6669, 0.6653, 0.5534], ["Ga", 0.8361, 0.0018, 0.5534], ["Ga", 0.6674, 0.1665, 0.5549], ["Ga", 0.8352, 0.4985, 0.5549], ["Ga", 0.0016, 0.8338, 0.5537], ["Ga", 0.0013, 0.334, 0.5554], ["N", 0.0, 0.5, 0.5409], ["N", 0.1667, 0.8333, 0.5409], ["N", 0.0, 0.0, 0.5409], ["N", 0.1667, 0.3333, 0.5409], ["N", 0.3333, 0.6667, 0.5409], ["N", 0.3333, 0.1667, 0.5409], ["N", 0.5, 0.5, 0.5409], ["N", 0.6667, 0.8333, 0.5409], ["N", 0.5, 0.0, 0.5409], ["N", 0.6667, 0.3333, 0.5409], ["N", 0.8333, 0.6667, 0.5409], ["N", 0.8333, 0.1667, 0.5409], ["Ga", 0.0, 0.5, 0.4982], ["Ga", 0.1667, 0.8333, 0.4982], ["Ga", 0.0, 0.0, 0.4982], ["Ga", 0.1667, 0.3333, 0.4982], ["Ga", 0.3333, 0.6667, 0.4982], ["Ga", 0.3333, 0.1667, 0.4982], ["Ga", 0.5, 0.5, 0.4982], ["Ga", 0.6667, 0.8333, 0.4982], ["Ga", 0.5, 0.0, 0.4982], ["Ga", 0.6667, 0.3333, 0.4982], ["Ga", 0.8333, 0.6667, 0.4982], ["Ga", 0.8333, 0.1667, 0.4982], ["N", 0.1667, 0.6667, 0.4843], ["N", 0.3333, 1.0, 0.4843], ["N", 0.1667, 0.1667, 0.4843], ["N", 0.3333, 0.5, 0.4843], ["N", 0.5, 0.8333, 0.4843], ["N", 0.5, 0.3333, 0.4843], ["N", 0.6667, 0.6667, 0.4843], ["N", 0.8333, 1.0, 0.4843], ["N", 0.6667, 0.1667, 0.4843], ["N", 0.8333, 0.5, 0.4843], ["N", 0.0, 0.8333, 0.4843], ["N", 1.0, 0.3333, 0.4843], ["Ga", 0.1667, 0.6667, 0.4416], ["Ga", 0.3333, 1.0, 0.4416], ["Ga", 0.1667, 0.1667, 0.4416], ["Ga", 0.3333, 0.5, 0.4416], ["Ga", 0.5, 0.8333, 0.4416], ["Ga", 0.5, 0.3333, 0.4416], ["Ga", 0.6667, 0.6667, 0.4416], ["Ga", 0.8333, 1.0, 0.4416], ["Ga", 0.6667, 0.1667, 0.4416], ["Ga", 0.8333, 0.5, 0.4416], ["Ga", 0.0, 0.8333, 0.4416], ["Ga", 1.0, 0.3333, 0.4416], ["N", 0.0, 0.5, 0.4277], ["N", 0.1667, 0.8333, 0.4277], ["N", 0.0, 0.0, 0.4277], ["N", 0.1667, 0.3333, 0.4277], ["N", 0.3333, 0.6667, 0.4277], ["N", 0.3333, 0.1667, 0.4277], ["N", 0.5, 0.5, 0.4277], ["N", 0.6667, 0.8333, 0.4277], ["N", 0.5, 0.0, 0.4277], ["N", 0.6667, 0.3333, 0.4277], ["N", 0.8333, 0.6667, 0.4277], ["N", 0.8333, 0.1667, 0.4277], ["Ga", 0.0, 0.5, 0.385], ["Ga", 0.1667, 0.8333, 0.385], ["Ga", 0.0, 0.0, 0.385], ["Ga", 0.1667, 0.3333, 0.385], ["Ga", 0.3333, 0.6667, 0.385], ["Ga", 0.3333, 0.1667, 0.385], ["Ga", 0.5, 0.5, 0.385], ["Ga", 0.6667, 0.8333, 0.385], ["Ga", 0.5, 0.0, 0.385], ["Ga", 0.6667, 0.3333, 0.385], ["Ga", 0.8333, 0.6667, 0.385], ["Ga", 0.8333, 0.1667, 0.385], ["N", 0.1667, 0.6667, 0.3711], ["N", 0.3333, 1.0, 0.3711], ["N", 0.1667, 0.1667, 0.3711], ["N", 0.3333, 0.5, 0.3711], ["N", 0.5, 0.8333, 0.3711], ["N", 0.5, 0.3333, 0.3711], ["N", 0.6667, 0.6667, 0.3711], ["N", 0.8333, 1.0, 0.3711], ["N", 0.6667, 0.1667, 0.3711], ["N", 0.8333, 0.5, 0.3711], ["N", 0.0, 0.8333, 0.3711], ["N", 1.0, 0.3333, 0.3711], ["H", 0.3333, 1.0, 0.3489], ["H", 0.1667, 0.1667, 0.3489], ["H", 0.3333, 0.5, 0.3489], ["H", 0.5, 0.8333, 0.3489], ["H", 0.6667, 0.6667, 0.3489], ["H", 0.6667, 0.1667, 0.3489], ["H", 0.8333, 0.5, 0.3489], ["H", 0.0, 0.8333, 0.3489], ["H", 1.0, 0.3333, 0.3489], ["Ga", 0.9989, 0.4882, 0.002], ["Ga", 0.1547, 0.8207, 0.0017], ["Ga", 0.9951, 0.9918, 1.0], ["Ga", 0.1613, 0.3188, 0.9997], ["Ga", 0.3294, 0.6647, 0.0011], ["Ga", 0.3295, 0.1567, 0.0009], ["Ga", 0.495, 0.4983, 0.0021], ["Ga", 0.6571, 0.8337, 0.9964], ["Ga", 0.4914, 0.9971, 1.0], ["Ga", 0.6628, 0.331, 0.999], ["Ga", 0.8267, 0.6612, 0.0028], ["Ga", 0.8266, 0.1612, 0.9989], ["N", 0.1613, 0.6586, 0.0154], ["N", 0.3227, 0.9884, 0.0148], ["N", 0.163, 0.1567, 0.0144], ["N", 0.3246, 0.4932, 0.0129], ["N", 0.4953, 0.8318, 0.0141], ["N", 0.4955, 0.3286, 0.0138], ["N", 0.6624, 0.6692, 0.0142], ["N", 0.828, 0.994, 0.0122], ["N", 0.6599, 0.1641, 0.0131], ["N", 0.8316, 0.4944, 0.0134], ["N", 0.9922, 0.8267, 0.0152], ["N", 0.9975, 0.3224, 0.0151], ["Ga", 0.1664, 0.6659, 0.0573], ["Ga", 0.3324, 0.9985, 0.0569], ["Ga", 0.1662, 0.1655, 0.0567], ["Ga", 0.3315, 0.4989, 0.0564], ["Ga", 0.5003, 0.8336, 0.0564], ["Ga", 0.4997, 0.3324, 0.0566], ["Ga", 0.6663, 0.6686, 0.0567], ["Ga", 0.8323, 0.9989, 0.0555], ["Ga", 0.6661, 0.1666, 0.0561], ["Ga", 0.8333, 0.4988, 0.0567], ["Ga", 0.9996, 0.8333, 0.0573], ["Ga", 0.9999, 0.3314, 0.0569], ["N", 0.0, 0.5, 0.0705], ["N", 0.1667, 0.8333, 0.0705], ["N", 0.0, 0.0, 0.0705], ["N", 0.1667, 0.3333, 0.0705], ["N", 0.3333, 0.6667, 0.0705], ["N", 0.3333, 0.1667, 0.0705], ["N", 0.5, 0.5, 0.0705], ["N", 0.6667, 0.8333, 0.0705], ["N", 0.5, 0.0, 0.0705], ["N", 0.6667, 0.3333, 0.0705], ["N", 0.8333, 0.6667, 0.0705], ["N", 0.8333, 0.1667, 0.0705], ["Ga", 0.0, 0.5, 0.1132], ["Ga", 0.1667, 0.8333, 0.1132], ["Ga", 0.0, 0.0, 0.1132], ["Ga", 0.1667, 0.3333, 0.1132], ["Ga", 0.3333, 0.6667, 0.1132], ["Ga", 0.3333, 0.1667, 0.1132], ["Ga", 0.5, 0.5, 0.1132], ["Ga", 0.6667, 0.8333, 0.1132], ["Ga", 0.5, 0.0, 0.1132], ["Ga", 0.6667, 0.3333, 0.1132], ["Ga", 0.8333, 0.6667, 0.1132], ["Ga", 0.8333, 0.1667, 0.1132], ["N", 0.1667, 0.6667, 0.1271], ["N", 0.3333, 1.0, 0.1271], ["N", 0.1667, 0.1667, 0.1271], ["N", 0.3333, 0.5, 0.1271], ["N", 0.5, 0.8333, 0.1271], ["N", 0.5, 0.3333, 0.1271], ["N", 0.6667, 0.6667, 0.1271], ["N", 0.8333, 1.0, 0.1271], ["N", 0.6667, 0.1667, 0.1271], ["N", 0.8333, 0.5, 0.1271], ["N", 0.0, 0.8333, 0.1271], ["N", 1.0, 0.3333, 0.1271], ["Ga", 0.1667, 0.6667, 0.1698], ["Ga", 0.3333, 1.0, 0.1698], ["Ga", 0.1667, 0.1667, 0.1698], ["Ga", 0.3333, 0.5, 0.1698], ["Ga", 0.5, 0.8333, 0.1698], ["Ga", 0.5, 0.3333, 0.1698], ["Ga", 0.6667, 0.6667, 0.1698], ["Ga", 0.8333, 1.0, 0.1698], ["Ga", 0.6667, 0.1667, 0.1698], ["Ga", 0.8333, 0.5, 0.1698], ["Ga", 0.0, 0.8333, 0.1698], ["Ga", 1.0, 0.3333, 0.1698], ["N", 0.0, 0.5, 0.1837], ["N", 0.1667, 0.8333, 0.1837], ["N", 0.0, 0.0, 0.1837], ["N", 0.1667, 0.3333, 0.1837], ["N", 0.3333, 0.6667, 0.1837], ["N", 0.3333, 0.1667, 0.1837], ["N", 0.5, 0.5, 0.1837], ["N", 0.6667, 0.8333, 0.1837], ["N", 0.5, 0.0, 0.1837], ["N", 0.6667, 0.3333, 0.1837], ["N", 0.8333, 0.6667, 0.1837], ["N", 0.8333, 0.1667, 0.1837], ["Ga", 0.0, 0.5, 0.2264], ["Ga", 0.1667, 0.8333, 0.2264], ["Ga", 0.0, 0.0, 0.2264], ["Ga", 0.1667, 0.3333, 0.2264], ["Ga", 0.3333, 0.6667, 0.2264], ["Ga", 0.3333, 0.1667, 0.2264], ["Ga", 0.5, 0.5, 0.2264], ["Ga", 0.6667, 0.8333, 0.2264], ["Ga", 0.5, 0.0, 0.2264], ["Ga", 0.6667, 0.3333, 0.2264], ["Ga", 0.8333, 0.6667, 0.2264], ["Ga", 0.8333, 0.1667, 0.2264], ["N", 0.1667, 0.6667, 0.2403], ["N", 0.3333, 1.0, 0.2403], ["N", 0.1667, 0.1667, 0.2403], ["N", 0.3333, 0.5, 0.2403], ["N", 0.5, 0.8333, 0.2403], ["N", 0.5, 0.3333, 0.2403], ["N", 0.6667, 0.6667, 0.2403], ["N", 0.8333, 1.0, 0.2403], ["N", 0.6667, 0.1667, 0.2403], ["N", 0.8333, 0.5, 0.2403], ["N", 0.0, 0.8333, 0.2403], ["N", 1.0, 0.3333, 0.2403], ["H", 0.3333, 1.0, 0.2626], ["H", 0.1667, 0.1667, 0.2626], ["H", 0.3333, 0.5, 0.2626], ["H", 0.5, 0.8333, 0.2626], ["H", 0.6667, 0.6667, 0.2626], ["H", 0.6667, 0.1667, 0.2626], ["H", 0.8333, 0.5, 0.2626], ["H", 0.0, 0.8333, 0.2626], ["H", 1.0, 0.3333, 0.2626], ["Al", 0.6533, 0.3247, 0.9199], ["Al", 0.7326, 0.5475, 0.8244], ["O", 0.8045, 0.1392, 0.7523], ["Si", 0.6995, 0.5058, 0.663], ["O", 0.1984, 0.9207, 0.8662], ["O", 0.2553, 0.5429, 0.6913], ["Al", 0.1767, 0.7148, 0.7845], ["Al", 0.4951, 0.8338, 0.7652], ["O", 0.5141, 0.9881, 0.7395], ["O", 0.8074, 0.6574, 0.9601], ["O", 0.603, 0.2181, 0.7828], ["O", 0.4676, 0.1734, 0.7057], ["O", 0.592, 0.9727, 0.791], ["Si", 0.0414, 0.3898, 0.7792], ["Al", 0.3466, 0.4415, 0.8575], ["O", 0.0851, 0.7496, 0.9636], ["Al", 0.0449, 0.9903, 0.7185], ["Al", 0.3218, 0.9128, 0.8432], ["O", 0.0339, 0.8135, 0.9092], ["O", 0.5227, 0.5274, 0.963], ["O", 0.6606, 0.6481, 0.8137], ["Al", 0.0992, 0.9753, 0.8885], ["Al", 0.553, 0.3486, 0.7773], ["O", 0.164, 0.91, 0.7326], ["O", 0.8384, 0.9944, 0.8062], ["O", 0.1757, 0.3113, 0.6529], ["O", 0.7388, 0.7516, 0.9129], ["O", 0.8049, 0.3983, 0.9014], ["O", 0.8397, 0.194, 0.9606], ["O", 0.9508, 0.159, 0.8536], ["O", 0.329, 0.2115, 0.7604], ["O", 0.0441, 0.0833, 0.9067], ["O", 0.364, 0.5392, 0.7477], ["O", 0.3806, 0.3798, 0.6983], ["Al", 0.0981, 0.4682, 0.8881], ["O", 0.6985, 0.1342, 0.8367], ["Al", 0.3935, 0.261, 0.724], ["O", 0.8331, 0.6875, 0.7421], ["O", 0.5869, 0.6558, 0.7096], ["O", 0.7566, 0.5792, 0.8634], ["Al", 0.6829, 0.8694, 0.9206], ["O", 0.1946, 0.8184, 0.8157], ["Al", 0.6907, 0.8407, 0.7129], ["O", 0.1875, 0.1371, 0.704], ["Al", 0.833, 0.0017, 0.766], ["O", 0.6202, 0.8613, 0.9579], ["O", 0.9787, 0.4077, 0.7492], ["Si", 0.3675, 0.0506, 0.9335], ["Al", 0.2668, 0.2436, 0.6737], ["O", 0.5102, 0.1638, 0.9174], ["O", 0.4917, 0.3219, 0.814], ["O", 0.0586, 0.6336, 0.7018], ["O", 0.8511, 0.1331, 0.6484], ["O", 0.0137, 0.9627, 0.9599], ["Al", 0.9339, 0.1399, 0.8929], ["O", 0.7684, 0.027, 0.9034], ["O", 0.4239, 0.091, 0.8345], ["Al", 0.1671, 0.1749, 0.774], ["Al", 0.8794, 0.2679, 0.8386], ["Al", 0.5235, 0.665, 0.8217], ["O", 0.3094, 0.8812, 0.9218], ["O", 0.16, 0.1227, 0.8117], ["Al", 0.6625, 0.6147, 0.8882], ["O", 0.131, 0.2601, 0.9593], ["O", 0.2458, 0.0696, 0.9144], ["Al", 0.1694, 0.7716, 0.8912], ["Al", 0.3305, 0.9153, 0.7306], ["O", 0.3476, 0.188, 0.6499], ["Al", 0.6737, 0.9721, 0.8237], ["Al", 0.4461, 0.8467, 0.9411], ["Al", 0.8696, 0.6419, 0.7769], ["O", 0.0467, 0.4752, 0.9628], ["O", 0.9773, 0.9306, 0.648], ["O", 0.1535, 0.33, 0.7766], ["Al", 0.0209, 0.7275, 0.7262], ["O", 0.3557, 0.7443, 0.65], ["Al", 0.3149, 0.5244, 0.7838], ["O", 0.6769, 0.3496, 0.6522], ["Al", 0.3342, 0.1963, 0.8308], ["Al", 0.5934, 0.1967, 0.6801], ["Al", 0.8816, 0.2764, 0.7251], ["Al", 0.0389, 0.7902, 0.8399], ["Al", 0.3899, 0.5346, 0.7115], ["O", 0.1248, 0.7954, 0.6511], ["O", 0.3104, 0.1262, 0.9612], ["O", 0.0094, 0.0398, 0.7562], ["O", 0.4621, 0.999, 0.9603], ["Al", 0.6028, 0.2246, 0.8232], ["O", 0.0227, 0.3129, 0.9093], ["O", 0.7237, 0.5042, 0.6965], ["O", 0.0237, 0.6617, 0.865], ["O", 0.3021, 0.2699, 0.8608], ["O", 0.3181, 0.698, 0.9614], ["Al", 0.8609, 0.491, 0.8686], ["O", 0.9872, 0.2631, 0.6982], ["O", 0.8481, 0.6503, 0.6498], ["Al", 0.9892, 0.0509, 0.8305], ["O", 0.6193, 0.4767, 0.9151], ["O", 0.9286, 0.2996, 0.8028], ["Al", 0.1514, 0.1188, 0.9403], ["O", 0.9737, 0.4128, 0.8605], ["O", 0.5503, 0.4096, 0.7422], ["O", 0.2682, 0.5258, 0.8758], ["O", 0.9924, 0.9245, 0.853], ["O", 0.738, 0.1993, 0.699], ["O", 0.3351, 0.8349, 0.6974], ["O", 0.3256, 0.7907, 0.8668], ["O", 0.5015, 0.7923, 0.9094], ["Al", 0.198, 0.672, 0.6785], ["O", 0.1314, 0.6125, 0.9108], ["Si", 0.6526, 0.5251, 0.949], ["Al", 0.4731, 0.8862, 0.673], ["O", 0.7243, 0.4864, 0.7861], ["O", 0.03, 0.6737, 0.7636], ["Al", 0.6356, 0.1035, 0.7641], ["O", 0.9126, 0.6924, 0.8134], ["O", 0.4499, 0.7026, 0.7913], ["O", 0.8677, 0.9803, 0.7069], ["O", 0.3612, 0.4941, 0.8206], ["O", 0.1613, 0.5473, 0.7907], ["O", 0.9744, 0.8215, 0.6971], ["Al", 0.8207, 0.0925, 0.6843], ["Al", 0.1491, 0.6446, 0.9479], ["Al", 0.4321, 0.7167, 0.8753], ["O", 0.5616, 0.8182, 0.8437], ["O", 0.5762, 0.5233, 0.6491], ["Si", 0.9896, 0.8049, 0.6628], ["O", 0.5271, 0.0471, 0.6543], ["O", 0.314, 0.7962, 0.76], ["O", 0.511, 0.5939, 0.8695], ["Al", 0.671, 0.5663, 0.7255], ["O", 0.6358, 0.9147, 0.6852], ["O", 0.0774, 0.5084, 0.6516], ["Al", 0.0018, 0.3077, 0.9473], ["Al", 0.9693, 0.7965, 0.9439], ["Al", 0.1072, 0.3956, 0.6751], ["O", 0.7475, 0.3859, 0.8367], ["O", 0.6647, 0.3836, 0.959], ["O", 0.6722, 0.8602, 0.7507]]}, "structure_after_r2scan": {"lattice_angstrom": [[9.567, 5.524, 0.0], [-9.567, 5.524, 0.0], [0.0, 0.0, 45.889]], "sites_fractional": [["Ga", 0.0116, 0.5023, 0.6137], ["Ga", 0.1677, 0.8318, 0.6118], ["Ga", 0.0009, 0.9959, 0.6104], ["Ga", 0.1691, 0.3317, 0.6126], ["Ga", 0.3373, 0.6765, 0.6134], ["Ga", 0.3353, 0.1701, 0.6119], ["Ga", 0.506, 0.5008, 0.612], ["Ga", 0.6738, 0.8393, 0.6047], ["Ga", 0.5056, 0.0125, 0.6136], ["Ga", 0.6692, 0.3349, 0.6108], ["Ga", 0.8392, 0.6684, 0.6077], ["Ga", 0.8374, 0.166, 0.6112], ["N", 0.171, 0.6689, 0.5972], ["N", 0.3351, 0.0007, 0.5987], ["N", 0.166, 0.1655, 0.5974], ["N", 0.339, 0.5062, 0.6001], ["N", 0.507, 0.843, 0.5985], ["N", 0.5046, 0.3361, 0.5966], ["N", 0.6713, 0.6702, 0.5965], ["N", 0.8398, 0.0017, 0.5954], ["N", 0.6711, 0.1709, 0.5976], ["N", 0.8404, 0.4995, 0.5982], ["N", 0.0048, 0.8319, 0.5953], ["N", 0.0044, 0.3343, 0.598], ["Ga", 0.1665, 0.6668, 0.5552], ["Ga", 0.3331, 0.9999, 0.5558], ["Ga", 0.1667, 0.1668, 0.5552], ["Ga", 0.3338, 0.5009, 0.5562], ["Ga", 0.499, 0.8348, 0.5549], ["Ga", 0.5004, 0.3333, 0.5548], ["Ga", 0.6668, 0.6658, 0.5538], ["Ga", 0.8357, 0.0017, 0.5536], ["Ga", 0.6669, 0.167, 0.5552], ["Ga", 0.8349, 0.4988, 0.5552], ["Ga", 0.0015, 0.8337, 0.5539], ["Ga", 0.001, 0.334, 0.5556], ["N", 0.0, 0.5, 0.5409], ["N", 0.1667, 0.8333, 0.5409], ["N", 0.0, 0.0, 0.5409], ["N", 0.1667, 0.3333, 0.5409], ["N", 0.3333, 0.6667, 0.5409], ["N", 0.3333, 0.1667, 0.5409], ["N", 0.5, 0.5, 0.5409], ["N", 0.6667, 0.8333, 0.5409], ["N", 0.5, 0.0, 0.5409], ["N", 0.6667, 0.3333, 0.5409], ["N", 0.8333, 0.6667, 0.5409], ["N", 0.8333, 0.1667, 0.5409], ["Ga", 0.0, 0.5, 0.4982], ["Ga", 0.1667, 0.8333, 0.4982], ["Ga", 0.0, 0.0, 0.4982], ["Ga", 0.1667, 0.3333, 0.4982], ["Ga", 0.3333, 0.6667, 0.4982], ["Ga", 0.3333, 0.1667, 0.4982], ["Ga", 0.5, 0.5, 0.4982], ["Ga", 0.6667, 0.8333, 0.4982], ["Ga", 0.5, 0.0, 0.4982], ["Ga", 0.6667, 0.3333, 0.4982], ["Ga", 0.8333, 0.6667, 0.4982], ["Ga", 0.8333, 0.1667, 0.4982], ["N", 0.1667, 0.6667, 0.4843], ["N", 0.3333, 1.0, 0.4843], ["N", 0.1667, 0.1667, 0.4843], ["N", 0.3333, 0.5, 0.4843], ["N", 0.5, 0.8333, 0.4843], ["N", 0.5, 0.3333, 0.4843], ["N", 0.6667, 0.6667, 0.4843], ["N", 0.8333, 1.0, 0.4843], ["N", 0.6667, 0.1667, 0.4843], ["N", 0.8333, 0.5, 0.4843], ["N", 0.0, 0.8333, 0.4843], ["N", 1.0, 0.3333, 0.4843], ["Ga", 0.1667, 0.6667, 0.4416], ["Ga", 0.3333, 1.0, 0.4416], ["Ga", 0.1667, 0.1667, 0.4416], ["Ga", 0.3333, 0.5, 0.4416], ["Ga", 0.5, 0.8333, 0.4416], ["Ga", 0.5, 0.3333, 0.4416], ["Ga", 0.6667, 0.6667, 0.4416], ["Ga", 0.8333, 1.0, 0.4416], ["Ga", 0.6667, 0.1667, 0.4416], ["Ga", 0.8333, 0.5, 0.4416], ["Ga", 0.0, 0.8333, 0.4416], ["Ga", 1.0, 0.3333, 0.4416], ["N", 0.0, 0.5, 0.4277], ["N", 0.1667, 0.8333, 0.4277], ["N", 0.0, 0.0, 0.4277], ["N", 0.1667, 0.3333, 0.4277], ["N", 0.3333, 0.6667, 0.4277], ["N", 0.3333, 0.1667, 0.4277], ["N", 0.5, 0.5, 0.4277], ["N", 0.6667, 0.8333, 0.4277], ["N", 0.5, 0.0, 0.4277], ["N", 0.6667, 0.3333, 0.4277], ["N", 0.8333, 0.6667, 0.4277], ["N", 0.8333, 0.1667, 0.4277], ["Ga", 0.0, 0.5, 0.385], ["Ga", 0.1667, 0.8333, 0.385], ["Ga", 0.0, 0.0, 0.385], ["Ga", 0.1667, 0.3333, 0.385], ["Ga", 0.3333, 0.6667, 0.385], ["Ga", 0.3333, 0.1667, 0.385], ["Ga", 0.5, 0.5, 0.385], ["Ga", 0.6667, 0.8333, 0.385], ["Ga", 0.5, 0.0, 0.385], ["Ga", 0.6667, 0.3333, 0.385], ["Ga", 0.8333, 0.6667, 0.385], ["Ga", 0.8333, 0.1667, 0.385], ["N", 0.1667, 0.6667, 0.3711], ["N", 0.3333, 1.0, 0.3711], ["N", 0.1667, 0.1667, 0.3711], ["N", 0.3333, 0.5, 0.3711], ["N", 0.5, 0.8333, 0.3711], ["N", 0.5, 0.3333, 0.3711], ["N", 0.6667, 0.6667, 0.3711], ["N", 0.8333, 1.0, 0.3711], ["N", 0.6667, 0.1667, 0.3711], ["N", 0.8333, 0.5, 0.3711], ["N", 0.0, 0.8333, 0.3711], ["N", 1.0, 0.3333, 0.3711], ["H", 0.3333, 1.0, 0.3489], ["H", 0.1667, 0.1667, 0.3489], ["H", 0.3333, 0.5, 0.3489], ["H", 0.5, 0.8333, 0.3489], ["H", 0.6667, 0.6667, 0.3489], ["H", 0.6667, 0.1667, 0.3489], ["H", 0.8333, 0.5, 0.3489], ["H", 0.0, 0.8333, 0.3489], ["H", 1.0, 0.3333, 0.3489], ["Ga", 0.0002, 0.4929, 0.0019], ["Ga", 0.1557, 0.8254, 0.0016], ["Ga", 0.9967, 0.997, 0.0001], ["Ga", 0.1621, 0.3238, 0.9996], ["Ga", 0.3304, 0.6698, 0.0006], ["Ga", 0.3302, 0.1608, 0.0009], ["Ga", 0.4959, 0.5027, 0.002], ["Ga", 0.6576, 0.8384, 0.9962], ["Ga", 0.493, 0.002, 0.9997], ["Ga", 0.664, 0.3366, 0.9986], ["Ga", 0.8284, 0.6663, 0.0026], ["Ga", 0.8277, 0.166, 0.9988], ["N", 0.1624, 0.6633, 0.0154], ["N", 0.3238, 0.9926, 0.0148], ["N", 0.1643, 0.1617, 0.0145], ["N", 0.3257, 0.498, 0.0128], ["N", 0.4961, 0.836, 0.0141], ["N", 0.4965, 0.3328, 0.0137], ["N", 0.664, 0.6733, 0.0142], ["N", 0.829, 0.9982, 0.0122], ["N", 0.6612, 0.1693, 0.013], ["N", 0.8329, 0.4991, 0.0134], ["N", 0.9934, 0.8312, 0.0152], ["N", 0.9988, 0.3272, 0.0151], ["Ga", 0.1665, 0.6665, 0.0572], ["Ga", 0.3324, 0.9988, 0.0568], ["Ga", 0.1663, 0.166, 0.0567], ["Ga", 0.3314, 0.4995, 0.0562], ["Ga", 0.5003, 0.8341, 0.0562], ["Ga", 0.4998, 0.3329, 0.0564], ["Ga", 0.6665, 0.6691, 0.0565], ["Ga", 0.8322, 0.9994, 0.0554], ["Ga", 0.6662, 0.1672, 0.0559], ["Ga", 0.8333, 0.4994, 0.0565], ["Ga", 0.9995, 0.8337, 0.0573], ["Ga", 1.0, 0.3319, 0.0568], ["N", 0.0, 0.5, 0.0705], ["N", 0.1667, 0.8333, 0.0705], ["N", 0.0, 0.0, 0.0705], ["N", 0.1667, 0.3333, 0.0705], ["N", 0.3333, 0.6667, 0.0705], ["N", 0.3333, 0.1667, 0.0705], ["N", 0.5, 0.5, 0.0705], ["N", 0.6667, 0.8333, 0.0705], ["N", 0.5, 0.0, 0.0705], ["N", 0.6667, 0.3333, 0.0705], ["N", 0.8333, 0.6667, 0.0705], ["N", 0.8333, 0.1667, 0.0705], ["Ga", 0.0, 0.5, 0.1132], ["Ga", 0.1667, 0.8333, 0.1132], ["Ga", 0.0, 0.0, 0.1132], ["Ga", 0.1667, 0.3333, 0.1132], ["Ga", 0.3333, 0.6667, 0.1132], ["Ga", 0.3333, 0.1667, 0.1132], ["Ga", 0.5, 0.5, 0.1132], ["Ga", 0.6667, 0.8333, 0.1132], ["Ga", 0.5, 0.0, 0.1132], ["Ga", 0.6667, 0.3333, 0.1132], ["Ga", 0.8333, 0.6667, 0.1132], ["Ga", 0.8333, 0.1667, 0.1132], ["N", 0.1667, 0.6667, 0.1271], ["N", 0.3333, 1.0, 0.1271], ["N", 0.1667, 0.1667, 0.1271], ["N", 0.3333, 0.5, 0.1271], ["N", 0.5, 0.8333, 0.1271], ["N", 0.5, 0.3333, 0.1271], ["N", 0.6667, 0.6667, 0.1271], ["N", 0.8333, 1.0, 0.1271], ["N", 0.6667, 0.1667, 0.1271], ["N", 0.8333, 0.5, 0.1271], ["N", 0.0, 0.8333, 0.1271], ["N", 1.0, 0.3333, 0.1271], ["Ga", 0.1667, 0.6667, 0.1698], ["Ga", 0.3333, 1.0, 0.1698], ["Ga", 0.1667, 0.1667, 0.1698], ["Ga", 0.3333, 0.5, 0.1698], ["Ga", 0.5, 0.8333, 0.1698], ["Ga", 0.5, 0.3333, 0.1698], ["Ga", 0.6667, 0.6667, 0.1698], ["Ga", 0.8333, 1.0, 0.1698], ["Ga", 0.6667, 0.1667, 0.1698], ["Ga", 0.8333, 0.5, 0.1698], ["Ga", 0.0, 0.8333, 0.1698], ["Ga", 1.0, 0.3333, 0.1698], ["N", 0.0, 0.5, 0.1837], ["N", 0.1667, 0.8333, 0.1837], ["N", 0.0, 0.0, 0.1837], ["N", 0.1667, 0.3333, 0.1837], ["N", 0.3333, 0.6667, 0.1837], ["N", 0.3333, 0.1667, 0.1837], ["N", 0.5, 0.5, 0.1837], ["N", 0.6667, 0.8333, 0.1837], ["N", 0.5, 0.0, 0.1837], ["N", 0.6667, 0.3333, 0.1837], ["N", 0.8333, 0.6667, 0.1837], ["N", 0.8333, 0.1667, 0.1837], ["Ga", 0.0, 0.5, 0.2264], ["Ga", 0.1667, 0.8333, 0.2264], ["Ga", 0.0, 0.0, 0.2264], ["Ga", 0.1667, 0.3333, 0.2264], ["Ga", 0.3333, 0.6667, 0.2264], ["Ga", 0.3333, 0.1667, 0.2264], ["Ga", 0.5, 0.5, 0.2264], ["Ga", 0.6667, 0.8333, 0.2264], ["Ga", 0.5, 0.0, 0.2264], ["Ga", 0.6667, 0.3333, 0.2264], ["Ga", 0.8333, 0.6667, 0.2264], ["Ga", 0.8333, 0.1667, 0.2264], ["N", 0.1667, 0.6667, 0.2403], ["N", 0.3333, 1.0, 0.2403], ["N", 0.1667, 0.1667, 0.2403], ["N", 0.3333, 0.5, 0.2403], ["N", 0.5, 0.8333, 0.2403], ["N", 0.5, 0.3333, 0.2403], ["N", 0.6667, 0.6667, 0.2403], ["N", 0.8333, 1.0, 0.2403], ["N", 0.6667, 0.1667, 0.2403], ["N", 0.8333, 0.5, 0.2403], ["N", 0.0, 0.8333, 0.2403], ["N", 1.0, 0.3333, 0.2403], ["H", 0.3333, 1.0, 0.2626], ["H", 0.1667, 0.1667, 0.2626], ["H", 0.3333, 0.5, 0.2626], ["H", 0.5, 0.8333, 0.2626], ["H", 0.6667, 0.6667, 0.2626], ["H", 0.6667, 0.1667, 0.2626], ["H", 0.8333, 0.5, 0.2626], ["H", 0.0, 0.8333, 0.2626], ["H", 1.0, 0.3333, 0.2626], ["Al", 0.6562, 0.3393, 0.92], ["Al", 0.7327, 0.5638, 0.8251], ["O", 0.7946, 0.147, 0.7523], ["Si", 0.6922, 0.5099, 0.6636], ["O", 0.1969, 0.9338, 0.8659], ["O", 0.2455, 0.5486, 0.6919], ["Al", 0.1688, 0.7229, 0.7847], ["Al", 0.485, 0.8449, 0.7659], ["O", 0.5015, 0.0007, 0.7405], ["O", 0.8091, 0.6689, 0.9602], ["O", 0.6019, 0.2321, 0.7837], ["O", 0.462, 0.1876, 0.7052], ["O", 0.5824, 0.9834, 0.7918], ["Si", 0.0312, 0.398, 0.7789], ["Al", 0.3429, 0.4527, 0.8578], ["O", 0.0853, 0.7577, 0.9636], ["Al", 0.0276, 0.9937, 0.7179], ["Al", 0.3195, 0.9248, 0.8428], ["O", 0.0373, 0.8296, 0.9093], ["O", 0.5233, 0.5378, 0.9631], ["O", 0.6524, 0.6544, 0.8132], ["Al", 0.1009, 0.9912, 0.8883], ["Al", 0.5625, 0.3688, 0.7788], ["O", 0.1536, 0.9163, 0.7321], ["O", 0.8314, 0.0057, 0.8064], ["O", 0.1709, 0.3188, 0.6529], ["O", 0.7345, 0.7605, 0.9136], ["O", 0.8113, 0.4202, 0.9027], ["O", 0.8431, 0.2041, 0.9608], ["O", 0.9491, 0.1723, 0.8535], ["O", 0.3113, 0.2133, 0.7586], ["O", 0.0435, 0.0957, 0.9071], ["O", 0.3526, 0.5384, 0.7485], ["O", 0.3676, 0.382, 0.6995], ["Al", 0.0952, 0.4812, 0.8877], ["O", 0.6938, 0.1458, 0.8375], ["Al", 0.397, 0.2765, 0.7254], ["O", 0.8244, 0.6998, 0.7428], ["O", 0.5747, 0.6607, 0.7103], ["O", 0.7589, 0.5982, 0.8639], ["Al", 0.6825, 0.8815, 0.9207], ["O", 0.1912, 0.8295, 0.8156], ["Al", 0.676, 0.8457, 0.7136], ["O", 0.1587, 0.1322, 0.7004], ["Al", 0.8227, 0.0097, 0.766], ["O", 0.621, 0.8717, 0.9581], ["O", 0.9716, 0.4154, 0.7484], ["Si", 0.3688, 0.0641, 0.933], ["Al", 0.2588, 0.2464, 0.674], ["O", 0.514, 0.1777, 0.9178], ["O", 0.4866, 0.3347, 0.8137], ["O", 0.0464, 0.6391, 0.7015], ["O", 0.8275, 0.1206, 0.648], ["O", 0.0161, 0.9723, 0.9601], ["Al", 0.934, 0.1521, 0.8927], ["O", 0.7692, 0.0394, 0.9037], ["O", 0.4191, 0.1037, 0.8344], ["Al", 0.155, 0.1809, 0.7733], ["Al", 0.875, 0.2794, 0.8387], ["Al", 0.5174, 0.6751, 0.821], ["O", 0.3103, 0.8953, 0.9218], ["O", 0.1531, 0.1326, 0.8112], ["Al", 0.659, 0.6261, 0.8884], ["O", 0.1334, 0.2707, 0.9593], ["O", 0.2496, 0.0868, 0.9139], ["Al", 0.1696, 0.7855, 0.891], ["Al", 0.3184, 0.9208, 0.7309], ["O", 0.3462, 0.1994, 0.6498], ["Al", 0.6676, 0.9841, 0.824], ["Al", 0.4456, 0.8588, 0.9408], ["Al", 0.8673, 0.6607, 0.7775], ["O", 0.0497, 0.4843, 0.9628], ["O", 0.9649, 0.9279, 0.6474], ["O", 0.1399, 0.3347, 0.7772], ["Al", 0.0128, 0.735, 0.7262], ["O", 0.3458, 0.7491, 0.65], ["Al", 0.3052, 0.5315, 0.7844], ["O", 0.6718, 0.3551, 0.6526], ["Al", 0.3284, 0.2083, 0.83], ["Al", 0.5847, 0.2025, 0.6801], ["Al", 0.8725, 0.2827, 0.7248], ["Al", 0.0377, 0.8053, 0.8403], ["Al", 0.3776, 0.538, 0.7124], ["O", 0.1178, 0.7991, 0.6515], ["O", 0.3098, 0.1337, 0.9613], ["O", 0.9965, 0.0452, 0.7559], ["O", 0.4649, 0.0102, 0.9604], ["Al", 0.5984, 0.2366, 0.8241], ["O", 0.0231, 0.3256, 0.909], ["O", 0.713, 0.5113, 0.6972], ["O", 0.0229, 0.6753, 0.865], ["O", 0.2971, 0.2803, 0.8605], ["O", 0.3187, 0.7092, 0.9613], ["Al", 0.8599, 0.5061, 0.8689], ["O", 0.9747, 0.2675, 0.6973], ["O", 0.8417, 0.6509, 0.65], ["Al", 0.9844, 0.0622, 0.8304], ["O", 0.6175, 0.487, 0.915], ["O", 0.9164, 0.3129, 0.8027], ["Al", 0.1522, 0.1297, 0.9401], ["O", 0.969, 0.4245, 0.8605], ["O", 0.5473, 0.4216, 0.7438], ["O", 0.2653, 0.5388, 0.8757], ["O", 0.9908, 0.9395, 0.8535], ["O", 0.7275, 0.2037, 0.6991], ["O", 0.3232, 0.8406, 0.6976], ["O", 0.3248, 0.8049, 0.867], ["O", 0.5015, 0.8057, 0.9093], ["Al", 0.1869, 0.6768, 0.6788], ["O", 0.1313, 0.6258, 0.9107], ["Si", 0.6538, 0.538, 0.9487], ["Al", 0.4604, 0.8912, 0.6733], ["O", 0.7307, 0.5015, 0.7872], ["O", 0.0232, 0.6842, 0.7637], ["Al", 0.6271, 0.114, 0.7646], ["O", 0.9101, 0.7126, 0.8139], ["O", 0.4399, 0.7115, 0.7913], ["O", 0.8521, 0.9826, 0.7072], ["O", 0.3549, 0.5044, 0.8209], ["O", 0.152, 0.555, 0.7908], ["O", 0.9599, 0.8233, 0.6971], ["Al", 0.8075, 0.095, 0.6845], ["Al", 0.1492, 0.6534, 0.9477], ["Al", 0.4294, 0.7284, 0.8751], ["O", 0.5574, 0.8277, 0.8434], ["O", 0.5692, 0.5275, 0.6495], ["Si", 0.9808, 0.8066, 0.6632], ["O", 0.5167, 0.052, 0.6543], ["O", 0.3041, 0.801, 0.7597], ["O", 0.5072, 0.6038, 0.8701], ["Al", 0.6644, 0.5776, 0.7262], ["O", 0.6202, 0.9179, 0.6861], ["O", 0.0687, 0.5112, 0.6519], ["Al", 0.0038, 0.3176, 0.9469], ["Al", 0.9716, 0.8071, 0.9439], ["Al", 0.1007, 0.4006, 0.6754], ["O", 0.7393, 0.3985, 0.8382], ["O", 0.6667, 0.3966, 0.9591], ["O", 0.6592, 0.8689, 0.7513]]}, "definitions": "The barrier for holes is the channel's valence edge less the insulator's, and that for electrons is the insulator's conduction edge less the channel's. By our own rule, the glass's valence edge passes over one filled level for every 20 anions, which in oxides usually puts it 0.2 to 0.7 eV under the highest, and with nitrogen can put it further. Its conduction edge passes over up to as many empty levels that are spread over fewer than ten atoms.", "notes_on_the_results": {"known_limit": "Against 12 measured cases on GaN and SiC, ten of this method's conduction edges were within about 0.8 eV, as often high as low. MgO's was about 3 eV too low, and that of an oxide of Al and Ti 1.5 eV too high. So a change in the barrier for electrons between insulators was no better than predicting none. "}, "run_times": ["r²SCAN and HSE06 on the channel's crystal (4 atoms): 11 s on 16 vCPUs (Intel Xeon).", "melt, quench and vibrations of the glass with PET-MAD, 6 runs (125 atoms): 2,697 to 4,099 s each on 4 vCPUs (AMD EPYC).", "r²SCAN relaxation of the glass in the DFT code, 6 runs (125 atoms): 99 to 333 s each on 16 vCPUs (AMD EPYC, Intel Xeon).", "levels of the glass in the DFT code, once with HSE06 and twice with dielectric-dependent PBE0, 6 runs (125 atoms): 133 to 356 s each on 16 vCPUs (AMD EPYC, Intel Xeon).", "melt and quench of the insulator on the channel with PET-MAD, 10 runs (307 atoms): 721 to 2,432 s each on 16 vCPUs (AMD EPYC, Intel Xeon).", "r²SCAN relaxation of the stack in the DFT code, 10 runs (397 atoms): 259 to 775 s each on 16 vCPUs (AMD EPYC, Intel Xeon)."]}